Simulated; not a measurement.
{"formula": "Cd4Se3S", "space_group": "Pmn2_1", "property": "point defect", "of": {"defect": "N on S's site"}, "method": {"name": "HSE06 supercell at one k-point, with the atoms held where r²SCAN+rVV10 left them after a search in PBEsol, and corrected for its size", "program": "VASP 6.6.1, with our DFT code for the band gap and the permittivities, and pydefect 0.10.1 for the correction", "known_error": "Only two deep acceptors' levels were checked, which were 0.06 and 0.13 eV deeper than measured; it binds localised holes less deeply than our study in r²SCAN, by up to 2 eV in the widest gaps."}, "notes": ["Charges from +1 to −1 were calculated, in a supercell of 48 atoms whose images lie 10.2 Å apart. There, at one mean-value k-point, away from Γ, VASP relaxed seven defect structures with PBEsol, and then, with r²SCAN+rVV10, the best at each charge that the defect held. A relaxation stops, often at its first step in the second functional, once it is predicted to gain under 4 meV more in the first or 8 meV in the second, and that gain is counted. One that runs out of steps may have up to 50 meV left. The size correction (after Kumagai and Oba) uses a static permittivity of 9.2 to 9.8 by axis.", "Only the nearest neighbours are listed, so longer bonds may be left out.", "The remaining notes are on the crystal's structure and ground state.", "The gap in r²SCAN+rVV10 is typically 20 to 30% too narrow, by our tests."], "structure": {"cell": {"a": 8.544, "b": 7.399, "c": 6.966}, "sites": [["Cd", "2a", 0, 0.1551, 0], ["Cd", "2a", 0, 0.83, 0.4846], ["Cd", "4b", 0.2437, 0.6707, 0.0009], ["Se", "2a", 0, 0.1633, 0.6203], ["Se", "4b", 0.2491, 0.3324, 0.1211], ["S", "2a", 0, 0.8316, 0.1202]], "relaxed_in": "r²SCAN+rVV10", "starting_structure": "a calculated one from the Alexandria database"}, "values": {"host_band_gap_eV": 1.72, "stable_charges": [0, -1], "further_charges_may_be_stable": true, "transition_levels": [{"charges": "0/-1", "above_valence_band_eV": 0.34, "below_conduction_band_eV": 1.38}]}, "ground_state": {"method": "r²SCAN+rVV10", "program": "our DFT code", "energy_above_hull_meV_per_atom": 2, "magnetic_order": "none"}, "notes_on_the_results": {"notes": ["VASP then ran HSE06 on three of the defect's structures and on the perfect cell, with the atoms held. Those are the states that were stable in r²SCAN or might become so, and the hybrid hasn't tested any other charge. The valence-band top is the perfect cell's highest level, moved by r²SCAN's step from its k-point to the true top, and the gap of 1.7 eV is HSE06's by our DFT code.", "As the Fermi level rises through the gap, the defect's charge goes from 0 to −1. (0/−1) lies 0.34 eV above the valence-band top and 1.38 eV below the conduction-band bottom. No positive state was found to be stable in the gap (but no starting structure put a second hole into the first one's distortion).", "Counting from the valence-band top, the study from r²SCAN+rVV10's energies, in the same gap, has (0/−1) at 0.45 eV. That study's energy at a charge of 0 isn't plain r²SCAN's, whose self-interaction tends to spread a carrier. The trapped hole's energy is taken from its orbital, as calculated in the same structure without that carrier.", "At a charge of −1, it has 4 Cd at 2.17 Å, where S had 4 Cd at 2.54 Å. At a charge of 0, with one unpaired electron and 51% of the atoms' spin on one N, it has 4 Cd at 2.18 to 2.22 Å, where S had 4 Cd at 2.54 Å.", "With self-interaction taken out, the study in r²SCAN traps a hole 0.45 eV from the valence-band top, at a charge of 0. Methods can differ by half an eV or more on such a carrier, even on one structure."]}, "run_times": {"this_property": ["Our DFT code, r²SCAN single point, 2 runs (16 atoms): 14 s (24 k-points) and 53 s (96 k-points) on 4 vCPUs (AMD EPYC).", "Our DFT code, r²SCAN single point with band energies (16 atoms, 24 k-points, bands at 54 k-points): 22 s on 16 vCPUs (AMD EPYC).", "Our DFT code, r²SCAN single point with band energies, 2 runs (16 atoms, bands at 4 k-points): 22 s (24 k-points) and 43 s (54 k-points) on 4 vCPUs (AMD EPYC).", "Our DFT code, HSE06 single point (16 atoms, 36 k-points): 3.8 min on 16 vCPUs (AMD EPYC).", "Our DFT code, r²SCAN DFPT Γ-point phonons, permittivity and Born charges with their ground state (16 atoms, 54 k-points, 250-point k-mesh for the density and further k-points of its own for the field's response): 6.5 min on 16 vCPUs (AMD EPYC).", "pydefect, finite-size charge corrections, 12 runs: 2 to 3 s each on 4 vCPUs (AMD EPYC), summing to 26 s.", "Its runs, timed or not, include those on the perfect crystal, and the semilocal search for the defect's structures."]}}